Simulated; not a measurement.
{"formula": "NbW3", "space_group": "Fm-3m", "property": "orbital make-up of the electronic states", "method": {"name": "r²SCAN, with Löwdin's projections of the states", "program": "our DFT code", "known_error": "In our tests on 61 crystals, our DFT code and VASP agreed within 0.05 eV on a centre and 1 point on a share nine times in ten, but another choice of orbitals often changes a share by 10 to 60% of itself, and typically moves a centre by 0.1 eV, or by 0.3 for an early metal's d and 0.7 for a metal's p."}, "notes": ["Our DFT code projects the states on free atoms' orbitals, made orthogonal by Löwdin's method, and our own script averages over energy, so counts and shares are approximate.", "A shell's centre is the mean energy of the middle 80% of its filled states, over all its element's atoms, and its marks are the means around their 10% and 90% points. Its count includes its share of the bonds, so a formally empty shell has one too.", "Energies are from the Fermi level, and states are counted down to −17 eV. A shell may have gaps between its marks, so its centre is a mean and needn't be a level. Weight in a distant band can pull a mark far out, and the centre too.", "Densities of states are of both spins, and are converged to about 5%, except beside narrow peaks and in dips. Those at the Fermi level are averaged over about 0.1 eV, so beside a steep edge they take in its tail.", "The rest of the states lies in shells that aren't named, such as most elements' outer s, or in no orbital, as between the atoms. Most metals' empty p shells aren't projected on, so their neighbours' counts and shares take in part of that weight.", "These states are calculated without spin–orbit coupling, which would split W 5d."], "structure": {"cell": {"a": 6.39}, "sites": [["Nb", "4a", 0, 0, 0], ["W", "4b", 0.5, 0.5, 0.5], ["W", "8c", 0.25, 0.25, 0.25]], "relaxed_in": "r²SCAN", "starting_structure": "a calculated one from the Open Quantum Materials Database"}, "values": {"filled_shells": {"Nb 4d": {"electrons_per_atom": 4.3, "centre_eV": -2.53, "lower_mark_eV": -4.9, "upper_mark_eV": -0.8}, "W 5d": {"electrons_per_atom": 4.9, "centre_eV": -2.59, "lower_mark_eV": -4.6, "upper_mark_eV": -0.9}}, "states_at_the_fermi_level_per_eV_per_atom": 0.42, "mean_states_per_eV_per_atom_in_ranges_from_the_fermi_level": {"−1.5 to 0 eV": 0.95, "−0.3 to 0 eV": 0.43, "0 to 0.3 eV": 0.34, "0 to 1.5 eV": 0.47}, "shares_at_the_fermi_level_percent": {"W 5d": 62, "Nb 4d": 16, "the rest": 22}, "states_at_the_fermi_level_per_eV_per_atom_of_its_element": {"Nb 4d": 0.27, "W 5d": 0.35}}, "ground_state": {"method": "r²SCAN", "program": "our DFT code", "energy_above_hull_meV_per_atom": 0, "magnetic_order": "none"}, "notes_on_the_results": {"notes": ["Within 1.5 eV of the Fermi level the density of states, per eV and atom and averaged over about 0.1 eV, is highest (1.58) at −1.40 eV. Within 1.5 eV of the Fermi level it is lowest (0.27) at +0.30 eV."]}, "run_times": {"this_property": ["Our DFT code, r²SCAN single point with density of states (4 atoms, 10×10×10 k-mesh, 18×18×18 k-mesh for the density of states): 10 s on 4 vCPUs (AMD EPYC)."]}}